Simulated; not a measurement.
{"formula": "HfTe2", "space_group": "P-3m1", "property": "relaxed structure and ground state", "method": {"name": "vdW-DF-cx", "program": "VASP 6.6.1", "in_general": "The crystal is relaxed with density functional theory in VASP, a plane-wave PAW code, using vdW-DF-cx, a nonlocal van der Waals functional, with spin. DFT starts from a learned potential's guess (PET-MAD or PET-OMat) where that lies near the starting structure, and from the starting structure too where the guess goes far. A few collinear magnetic orders are tried wherever a moment survives, and the relaxation keeps the starting symmetry unless such an order lowers it. All this is at 0 K, for perfectly ordered crystals, without zero-point energy, spin–orbit coupling or a Hubbard U. VASP gives the energies, forces and stresses, and our own optimiser moves the atoms and the cell, with the stress corrected for the finite cutoff."}, "values": {"volume_Å3_per_atom": 28.9, "density_g_per_cm3": 8.31, "formation_energy_eV_per_atom": -0.811, "band_gap_eV": 0.0, "magnetic_order": "none"}, "structure": {"cell": {"a": 3.891, "c": 6.61}, "sites": [["Hf", "1a", 0, 0, 0], ["Te", "2d", "1/3", "2/3", 0.2702]], "relaxed_in": "vdW-DF-cx", "starting_structure": "a calculated one from the Materials Project", "before_relaxation": {"space_group": "P-3m1", "cell": {"a": 3.992, "c": 7.032}, "sites": [["Hf", "1a", 0, 0, 0], ["Te", "2d", "1/3", "2/3", 0.2473]]}}, "notes_on_the_results": {"notes": ["Relaxed HfTe₂: space group P-3m1, 3 atoms in the primitive cell, 28.90 Å³ per atom, 8.31 g/cm³", "Neighbours: Hf has 6 Te at 2.87 Å [HfTe₆ octahedron, angles 85 to 95°]. Te has 3 Hf at 2.87 Å. The shortest Hf–Hf distance is 3.89 Å.", "The strongest bonds, judged by their lengths, form layers, and the shortest contact between those is Te–Te at 3.78 Å.", "Formation energy: −0.811 eV per atom, from hcp Hf (space group P6_3/mmc) and trigonal Te (space group P3_121).", "Magnetism: no moments. No lower state came from starting with parallel spins.", "Band gap (vdW-DF-cx): none, so it is a metal. The density of states at the Fermi level, averaged over about 0.1 eV, is 0.30 per eV per atom."]}, "run_times": {"this_calculation": ["VASP, vdW-DF-cx single point, 3 runs (3 atoms, light settings): from 19 s (320 k-points) to 48 s (320 k-points, spin-polarised) on 16 vCPUs, summing to 89 s.", "The learned potential PET-OMat, finite-difference Hessian to precondition DFT's relaxation, 3 runs (3 atoms): 8 to 12 s each on 4 vCPUs (AMD EPYC), summing to 29 s.", "VASP, vdW-DF-cx relaxation, 3 runs (3 atoms): from 53 s (288 k-points, 3 steps) to 2.9 min (1,536 k-points, 3 steps) on 16 vCPUs, summing to 6.3 min.", "VASP, vdW-DF-cx single point with band energies (3 atoms, 600 k-points, bands at 161 k-points): 47 s on 16 vCPUs (AMD EPYC).", "Together these used 2.3 vCPU-hours."]}}